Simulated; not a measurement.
{"formula": "CaAgBi", "space_group": "P6_3mc", "property": "point defect", "of": {"defect": "Ca on Ag's site"}, "method": {"name": "HSE06 supercell at one k-point, with the atoms held where r²SCAN+rVV10 left them after a search in PBEsol, and corrected for its size", "program": "VASP 6.6.1, with our DFT code for the band gap and the permittivities, and pydefect 0.10.1 for the correction", "known_error": "This sort of defect wasn't checked systematically, but donors' levels deeper than 0.1 eV were 0.3 eV from measured ones on average, and anion vacancies' 0.5 eV; those tests had no host whose gap r²SCAN closes."}, "notes": ["Charges from +1 to −1 were calculated, in a supercell of 48 atoms whose images lie 9.7 Å apart. There, at one mean-value k-point, away from Γ, VASP relaxed twelve defect structures with PBEsol, and then, with r²SCAN+rVV10, the best at each charge that the defect held. A relaxation stops, often at its first step in the second functional, once it is predicted to gain under 4 meV more in the first or 8 meV in the second, and that gain is counted. One that runs out of steps may have up to 50 meV left. The size correction (after Kumagai and Oba) uses a static permittivity of 27 to 34 by axis, from our DFT code's perturbation theory with r²SCAN. That functional gives this crystal a direct gap of only 0.12 eV, so the permittivity is a rough one, from a coarse k-mesh that avoids the points of high symmetry.", "A shallow level's depth isn't the hybrid's own, since the model takes its mass and permittivity from the study in r²SCAN."], "caution": "Some of these results are doubtful; see the notes after them.", "structure": {"cell": {"a": 4.826, "c": 7.761}, "sites": [["Ca", "2a", 0, 0, 0], ["Ag", "2b", "1/3", "2/3", 0.1828], ["Bi", "2b", "1/3", "2/3", 0.7842]], "relaxed_in": "r²SCAN+rVV10", "starting_structure": "a calculated one from the Materials Project"}, "values": {"host_band_gap_eV": 0.13, "stable_charges": [1, 0], "transition_levels": [{"charges": "+1/0", "above_valence_band_eV": 0.13, "below_conduction_band_eV": 0.0, "kind": "shallow donor"}]}, "ground_state": {"method": "r²SCAN+rVV10", "program": "our DFT code", "energy_above_hull_meV_per_atom": 0, "magnetic_order": "none"}, "notes_on_the_results": {"notes": ["VASP then ran HSE06 on two of the defect's structures and on the perfect cell, with the atoms held. Those are the states that were stable in r²SCAN or might become so, and the hybrid hasn't tested any other charge. The valence-band top is the perfect cell's highest level, moved by r²SCAN's step from its k-point to the true top, and the gap of 0.1 eV is HSE06's by our DFT code. Spin–orbit coupling is left out, and may narrow that gap by up to about 1 eV.", "As the Fermi level rises through the gap, the defect's charge goes from +1 to 0. (+1/0) is shallow: no deeper state of its electron was found, and a hydrogen-like model with a calculated band mass of 0.13 free-electron masses binds it by under 0.01 eV. No negative state was found to be stable in the gap.", "Counting from the valence-band top, the study from r²SCAN+rVV10's energies, in the same gap, has (+1/0) shallow, under 0.01 eV from the conduction-band bottom by a hydrogen-like model.", "At a charge of +1, it has 4 Bi at 2.96 to 3.20 Å, 3 Ca at 3.41 Å and 3 Ag at 3.45 to 3.49 Å, where Ag had 4 Bi at 2.90 to 3.09 Å and 3 Ca at 3.13 Å (of which 3 Ca are now 3.96 Å away and 1 Bi is now 4.68 Å away), and lies 1.5 Å off the site, and one Ag atom has moved 0.9 Å away from the defect's site.", "At a charge of −1 the extra electrons spread widely from each of the search's usual starting structures that settled in PBEsol, whose conduction band lies too low. So four distorted starting structures were relaxed again at a k-point where that band lies 0.41 eV higher. None gave a settled structure with those electrons localised in the gap. A DX centre isn't ruled out.", "With so narrow a gap in r²SCAN the bands are far from parabolic, so the band mass is rough, and so is a shallow level's depth. Only the nearest neighbours are listed, so longer bonds may be left out.", "The remaining notes are on the crystal's structure and ground state.", "In r²SCAN+rVV10, a gap as narrow as this crystal's is often half the real one, or less.", "Spin–orbit coupling takes the ground state's density of states at the Fermi level from 0.00 to 0.04 per eV per atom."]}, "run_times": {"this_property": ["Our DFT code, r²SCAN single point, 2 runs (6 atoms): 6 s (75 k-points) and 9 s (320 k-points) on 4 vCPUs (AMD EPYC).", "Our DFT code, r²SCAN single point with band energies, 6 runs (6 atoms): from 9 s (196 k-points, bands at 3 k-points) to 20 s (196 k-points, bands at 88 k-points) on 4 vCPUs (AMD EPYC), summing to 73 s.", "Our DFT code, HSE06 single point with band energies, 4 runs (6 atoms, 144 k-points): from 43 s (bands at 2 k-points) to 2.6 min (bands at 13 k-points) on 16 vCPUs (AMD EPYC), summing to 8.4 min.", "Our DFT code, r²SCAN DFPT permittivity and Born charges with their ground state (6 atoms, 75 k-points): 3.6 min on 4 vCPUs (AMD EPYC).", "Our DFT code, r²SCAN DFPT Γ-point phonons with their ground state (6 atoms, 75 k-points): 12 min on 4 vCPUs (AMD EPYC).", "pydefect, finite-size charge corrections, 11 runs: 2 to 3 s each on 4 vCPUs (AMD EPYC), summing to 31 s.", "Its runs, timed or not, include those on the perfect crystal, and the semilocal search for the defect's structures."]}}